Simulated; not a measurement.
{"formula": "SrBeF4", "space_group": "P2_1/c", "property": "surface energy and band edges", "of": {"face": "(0 1 0)", "termination": "SrF, with F at 0.52 Å beneath it as cut"}, "method": {"name": "r²SCAN on a slab, with HSE06 for the band edges that are marked so", "program": "dft", "known_error": "In our tests on ten faces, ionisation energies were on average 0.4 eV off in HSE06 and 0.8 in r²SCAN, and up to 1.1 and 1.7 too low (MgO), and seven faces' affinities 0.3 and 0.4 eV off on average, and up to 0.9 and 1.2; the surface energy is untested."}, "notes": ["The band edges are the crystal's own, and leave out the face's states in the gap.", "The cut breaks 22.2 Sr–F (2.45 to 2.70 Å) bonds per nm², for the two new faces together.", "The slab is bare and stoichiometric. A learned potential (PET-OMat) chose its cut and starting positions, from which r²SCAN relaxed it, with its middle held. A reconstruction may have been missed.", "The remaining notes are on the crystal's structure and ground state.", "The gap of a halide in r²SCAN is typically 25 to 35% too narrow, by our tests."], "caution": "Some of these results are doubtful; see the notes after them.", "values": {"surface_energy_J_per_m2": 0.67, "ionisation_energy_eV": 7.89, "electron_affinity_eV": -0.73, "ionisation_energy_hse06_eV": 8.99, "electron_affinity_hse06_eV": -1.0, "filled_surface_states_above_valence_top_eV": 0.32, "tensile_surface_stress_averaged_over_directions_N_per_m": 1.1, "outer_atoms_move_out_from_slab_middle_A": {"F": -0.18, "Sr": -0.37}}, "structure": {"cell": {"a": 5.315, "b": 8.209, "c": 8.572, "beta": 127.76}, "sites": [["Sr", "4e", 0.0357, 0.1907, 0.3334], ["Be", "4e", 0.4318, 0.5475, 0.6835], ["F", "4e", 0.2064, 0.0889, 0.6794], ["F", "4e", 0.2395, 0.6811, 0.528], ["F", "4e", 0.3036, 0.5464, 0.8047], ["F", "4e", 0.4105, 0.1221, 0.1009]], "relaxed_in": "r²SCAN", "starting_structure": "a calculated one from the Materials Project", "slab": {"atoms": 72, "thickness_A": 24.6, "surface_cell": {"a": 5.31, "b": 6.78, "gamma": 89.4}}}, "ground_state": {"method": "r²SCAN", "program": "dft", "energy_above_hull_meV_per_atom": 7, "magnetic_order": "none"}, "notes_on_the_results": {"notes": ["Relaxing moves F atoms by up to 1.0 Å, so the values are of a face that has rearranged, and may no longer end as it was cut.", "The slab's lowest empty level lies 1.1 eV below the crystal's conduction band. It isn't counted as a state of the face, since it is bound by under 0.7 eV, if at all, and so probably spreads into the vacuum.", "The gap is wider than any in our tests, so the band edges may be off by more than in those.", "The remaining notes are on the crystal's structure and ground state.", "The crystal lies 7 meV per atom above another structure of this formula, one built by analogy with a form of SrBeH₄, in space group P2_1/c too but with its atoms arranged differently."]}, "run_times": {"this_property": ["The learned potential PET-OMat, first guess at the structure, which DFT may not use (24 atoms): 8 s on 4 vCPUs (Intel Xeon).", "The learned potential PET-OMat, screening and relaxations of candidate slabs, 3 runs (at most 128 atoms): from 66 s (1 face) to 8.4 min (13 faces) on 16 vCPUs, summing to 14 min.", "r²SCAN relaxation in a fixed cell, 6 runs (cell with vacuum): from 21 s (48 atoms, 8 k-points, 6 steps) to 1.9 min (72 atoms, 6 k-points, 7 steps) on 16 vCPUs, summing to 5.6 min.", "r²SCAN single point, 8 runs (cell with vacuum): from 15 s (48 atoms, 6 k-points) to 34 s (120 atoms, 9 k-points) on 16 vCPUs, summing to 3.2 min.", "r²SCAN single point, 4 runs: from 15 s (24 atoms, 36 k-points) to 57 s (48 atoms, 6 k-points, cell with vacuum) on 4 vCPUs (Intel Xeon), summing to 1.9 min.", "r²SCAN single point with band energies, 3 runs (cell with vacuum): from 59 s to 2.8 min (both of those: 72 atoms, 12 k-points, bands at 29 k-points) on 16 vCPUs, summing to 5.3 min.", "r²SCAN single point with band energies, 2 runs (24 atoms, 24 k-points, bands at 1 k-point): 17 s each on 4 vCPUs (Intel Xeon).", "HSE06 single point, 4 runs: from 14 s (24 atoms, 24 k-points) to 2.0 min (48 atoms, 6 k-points, cell with vacuum) on 16 vCPUs, summing to 4.3 min.", "Together these used 8.8 vCPU-hours.", "These runs were for 3 cuts of its faces together."]}}